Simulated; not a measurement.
{"formula": "Zr2Co3Sn", "space_group": "P6_3/mmc", "property": "electric field gradients and quadrupole couplings", "method": {"name": "r²SCAN", "program": "dft", "known_error": "In our tests on 74 crystals, none a known magnet or with a U, 83 quadrupole couplings lay typically 10% from the measured ones, but small ones can be far off, and in four salts with nearly degenerate d orbitals Fe's Mössbauer splittings were mostly 1.6 to 3 times too large."}, "notes": ["The gradients are for atoms at rest. Vzz is the tensor's principal value of largest size. A coupling is the size of eQVzz/h, for the isotope's tabulated quadrupole moment Q (Stone, IAEA, INDC(NDS)-0833, 2021).", "Spin–orbit coupling is left out, which can move the gradients at and beside Sn. In our tests it moved some heavy elements' by next to nothing, and Bi's in Bi₂Se₃ by over half.", "The gradients are those of the magnetic state, whose order, uneven filling of the orbitals or slight distortion can give a site a gradient or an asymmetry that the structure's symmetry forbids. Where it makes a site's atoms differ, the largest is given. An NQR line leaves out the hyperfine field of that order, which would split it.", "The remaining notes are on the crystal's structure and ground state.", "r²SCAN puts the magnetic metals Cr, Fe and Co too low in energy beside many of their compounds, so one that has been made can seem unstable, most of all where that element is among its competing phases.", "r²SCAN can give a metal moments that are too large, or that the real one lacks, and can choose the wrong order."], "caution": "Some of these results are doubtful; see the notes after them.", "values": {"sites": {"Zr": {"Vzz_1e21_V_per_m2": -0.18, "asymmetry": 0.0, "isotope": "91Zr", "quadrupole_coupling_size_MHz": 0.749, "highest_NQR_line_MHz": 0.225}, "Co": {"Vzz_1e21_V_per_m2": -3.03, "asymmetry": 0.06, "Vzz_axis": "at right angles to c", "isotope": "59Co", "quadrupole_coupling_size_MHz": 30.7, "highest_NQR_line_MHz": 6.58}, "Sn": {"Vzz_1e21_V_per_m2": 0.73, "asymmetry": 0.0}}}, "structure": {"cell": {"a": 5.191, "c": 8.258}, "sites": [["Zr", "4f", "1/3", "2/3", 0.0678], ["Co", "6h", 0.8169, 0.6338, 0.25], ["Sn", "2a", 0, 0, 0]], "relaxed_in": "r²SCAN", "starting_structure": "a guess, made by putting other elements into a known structure and scaling its cell"}, "ground_state": {"method": "r²SCAN", "program": "dft", "energy_above_hull_meV_per_atom": 117, "magnetic_order": "antiferromagnetic"}, "notes_on_the_results": {"notes": ["Among the atoms of Co, Vzz lies along 3 different directions.", "By Löwdin's projections, Co's d orbitals hold 7.74 electrons, and dxy + dx²−y² − (dxz + dyz)/2 − dz² is −0.07, with z along the axis of Vzz. These counts move charge from anions to cations, so they compare only between sites with like neighbours, and to about 0.03 electron. A positive imbalance makes Vzz more positive, but uneven p orbitals, which aren't counted, often outweigh it.", "At Zr and Sn, a coarser mesh of k-points may change the gradient by up to a quarter, or by 0.04 × 10²¹ V/m² where it is small."]}, "run_times": {"this_property": ["r²SCAN single point with electric field gradients, 2 runs (12 atoms, spin-polarised): 41 s (600 k-points) and 70 s (1,152 k-points) on 16 vCPUs (AMD EPYC).", "r²SCAN single point (12 atoms, 600 k-points, spin-polarised): 48 s on 16 vCPUs (AMD EPYC).", "Together these used 42 vCPU-minutes."]}}